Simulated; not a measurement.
{"formula": "Fe2GeO4", "space_group": "I4_1/a", "property": "the gap in a hybrid made for molecules, with unscreened exchange at long range", "method": {"name": "a long-range corrected hybrid, starting from the crystal as relaxed in r²SCAN+U (U = 2.5 eV on Fe)", "program": "dft", "settings": {"hybrid": "LC-wPBE"}, "run_in": "LC-ωPBE", "as_run": ["The DFT code calculated the crystal as relaxed in r²SCAN+U, with no atom moved and in its magnetic order, in LC-ωPBE, which has no exact exchange at short range and 100% at long range, on PBE."], "in_general": "CAM-B3LYP (Yanai et al., 2004) and LC-ωPBE (Vydrov and Scuseria, 2006) lack a crystal's screening. Spin–orbit coupling and zero-point motion are left out. Allowing for those, in our tests CAM-B3LYP's gaps were 1 to 3 eV too wide in semiconductors and main-group oxides, and LC-ωPBE's 4 to 5, reaching 5 and 7 with partly filled d shells. CAM-B3LYP was within about 1 eV in alkali halides and alkaline-earth fluorides. The DFT code gives the levels and the moments. Our own scripts find the band edges, taking levels between the k-mesh's points from a like hybrid of shorter range."}, "notes": ["The DFT code calculated the crystal as relaxed in r²SCAN+U, with no atom moved and in its magnetic order, in LC-ωPBE, which has no exact exchange at short range and 100% at long range, on PBE."], "values": {"band_gap_by_LC-ωPBE_in_eV": 7.97}, "structure": {"origin_choice": 2, "cell": {"a": 5.953, "c": 8.469}, "sites": [["Fe", "8c", 0, 0, 0], ["Ge", "4b", 0, 0.25, 0.625], ["O", "16f", 0.0054, 0.0062, 0.7463]], "relaxed_in": "r²SCAN+U (U = 2.5 eV on Fe)", "starting_structure": "a measured one from the Crystallography Open Database"}, "notes_on_the_results": {"notes": ["Band gap (LC-ωPBE): 7.97 eV, indirect. The least direct gap is 7.98 eV. That is in the zone of the magnetic cell, which is twice as large as the crystal's primitive cell and folds its bands. That is from a start with the d or f orbitals filled another way, which ends 164 meV per atom below the usual start, with no atom moved. r²SCAN+U's own gap is 1.65 eV, and direct.", "Moments in LC-ωPBE: Fe 3.47 (3.47 before) μB, with a net moment of 0.00 μB per formula unit."]}, "run_times": {"this_calculation": ["LC-ωPBE single point, 2 runs (28 atoms, 30 k-points, spin-polarised): 7.7 to 44 min each on 16 vCPUs (Intel Xeon).", "The DFT code, double-range-separated hybrid single point with band energies, 2 runs (28 atoms, 30 k-points, bands at 5 k-points, spin-polarised): 11 to 29 min each on 16 vCPUs (Intel Xeon).", "PBEsol+U single point (28 atoms, 8 k-points, spin-polarised): 19 s on 4 vCPUs (Intel Xeon).", "PBEsol+U single point (28 atoms, 8 k-points, spin-polarised): 6 s on 16 vCPUs (Intel Xeon).", "PBEsol+U search for the lowest filling of the orbitals (28 atoms, 8 k-points, spin-polarised, light settings): 2.4 min on 4 vCPUs (Intel Xeon).", "Together these used 25 vCPU-hours."]}}